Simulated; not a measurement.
{"formula": "BaBi2SnS6", "space_group": "R3", "property": "dielectric response", "method": {"name": "r²SCAN perturbation theory for the field, and r²SCAN+rVV10 finite displacements for the vibrations, at 0 K", "program": "dft", "known_error": "In our tests of r²SCAN on salts of Pb or Bi, without spin–orbit coupling, the static permittivity was typically 17% from the measured one and up to 68% (12 crystals), and no electronic permittivity under 10 was compared with a measurement."}, "notes": ["r²SCAN can greatly overstate the polar distortion of a salt of Pb or Bi, and the frequencies and the static permittivity may then be well off.", "The indices and the reflectance, at normal incidence, hold well below the gap and above the vibrations, and the polarisability is by Clausius and Mossotti's relation. A single permittivity is a mean over directions, and the single index and the reflectance follow from the mean electronic permittivity. The principal indices are listed lowest first, and the birefringence is their spread.", "Tensors have x along a and y in the plane of a and b, and a Born tensor is that of the atom at its site's listed position, with a row for each direction of the field. An element's sites are numbered in the structure's order.", "The listed frequencies are harmonic, at Γ and transverse, with each degenerate set given once. Stability away from Γ wasn't calculated.", "The static permittivity is for a cell that keeps its shape, so it leaves out any part from a piezoelectric strain.", "The remaining notes are on the crystal's structure and ground state.", "Without spin–orbit coupling, the gap in r²SCAN+rVV10 of a compound of Pb, Bi or Po can be far wider than the real one, as it is in PbTe and Bi₂Te₃.", "With spin–orbit coupling a gap in r²SCAN+rVV10 is usually too narrow, so it needn't be nearer the real one than the gap without."], "caution": "Some of these results are doubtful; see the notes after them.", "structure": {"cell": {"a": 7.082, "c": 18.831}, "sites": [["Ba", "3a", 0, 0, 0], ["Bi", "3a", 0, 0, 0.2113], ["Bi", "3a", 0, 0, 0.7272], ["Sn", "3a", 0, 0, 0.5274], ["S", "9b", 0.0311, 0.3449, 0.1231], ["S", "9b", 0.0894, 0.7219, 0.2843]], "relaxed_in": "r²SCAN+rVV10", "starting_structure": "a calculated one from the Alexandria database"}, "values": {"static_permittivity": 39.4, "electronic_permittivity": 9.43, "ionic_permittivity": 30.0, "refractive_index": 3.07, "principal_refractive_indices": [3.064, 3.073, 3.073], "birefringence": 0.009, "reflectance_below_the_gap": 0.259, "electronic_polarisability_Å3_per_formula_unit": 48.0, "static_permittivity_tensor": [[36.8, 0, 0], [0, 36.8, 0], [0, 0, 44.6]], "electronic_permittivity_tensor": [[9.44, 0, 0], [0, 9.44, 0], [0, 0, 9.39]], "born_charges_e": [{"site": "Ba", "mean": 2.76, "tensor": [[2.93, 0.18, 0], [-0.18, 2.93, 0], [0, 0, 2.43]]}, {"site": "Bi1", "mean": 5.68, "tensor": [[6.13, -1.29, 0], [1.29, 6.13, 0], [0, 0, 4.79]]}, {"site": "Bi2", "mean": 5.73, "tensor": [[5.25, 1.17, 0], [-1.17, 5.25, 0], [0, 0, 6.71]]}, {"site": "Sn", "mean": 4.22, "tensor": [[4.2, 0.67, 0], [-0.67, 4.2, 0], [0, 0, 4.25]]}, {"site": "S1", "mean": -3.03, "tensor": [[-3.34, 0.18, -1.58], [0.45, -3.01, 0.07], [-2.04, 0.18, -2.72]]}, {"site": "S2", "mean": -3.1, "tensor": [[-3.74, 0.63, -1.51], [0.84, -2.24, 1.25], [-1.01, 1.15, -3.34]]}], "infrared_active_frequencies_cm-1": [53, 53, 71, 81, 90, 105, 127, 129, 158, 162, 180, 189, 211, 239, 263, 271, 291, 316], "permittivity_that_each_adds": [0.08, 6.64, 0.24, 0.64, 8.23, 0.91, 0.85, 2.12, 4.04, 0.0, 1.76, 2.06, 1.6, 0.56, 0.21, 0.01, 0.0, 0.01], "other_optical_frequencies_cm-1": [], "highest_polar_longitudinal_frequency_cm-1": 319}, "ground_state": {"method": "r²SCAN+rVV10", "program": "dft", "energy_above_hull_meV_per_atom": 112, "magnetic_order": "none"}, "notes_on_the_results": {"notes": ["Of the 30.0 that the ions add to the mean permittivity, 8.23 comes from the vibration at 90 cm⁻¹ (kinetic energy 50% Bi and 40% S), 6.64 from that at 53 cm⁻¹ (69% Bi and 15% Ba) and 4.04 from that at 158 cm⁻¹ (82% S and 12% Sn). The polar vibrations' mean frequency, weighted by what each adds and taken over inverse squares, is 86 cm⁻¹.", "The lowest optical vibration's kinetic energy is 44% Ba, 31% Bi, 13% Sn and 12% S, and the highest one's 99% S.", "The stiffness against its softest strain is too small, or too uncertain, to tell whether the structure is mechanically stable.", "With so narrow a gap the electronic permittivity can be far off."]}, "run_times": {"this_property": ["r²SCAN+rVV10 finite-difference Γ-point phonons with their ground state (10 atoms, 4×4×4 k-mesh): 99 s on 16 vCPUs (Intel Xeon).", "r²SCAN DFPT permittivity and Born charges with their ground state (10 atoms, 4×4×4 k-mesh, further k-points of its own for the field's response): 53 s on 16 vCPUs (Intel Xeon).", "Together these used 41 vCPU-minutes."]}}